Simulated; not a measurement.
{"formula": "Sc5Ir4Al", "space_group": "P4/mmm", "property": "optical response and colour of a metal", "method": {"name": "r²SCAN", "program": "dft", "known_error": "In our tests on 21 metals, its reflectance near 633 nm missed the measured one by 4 percentage points in the median, but by 19 to 28 in copper, TiN and AuAl₂, and in an earlier test by 38 in VN."}, "notes": ["The spectrum is that of independent particles, without local fields or spin–orbit coupling. The free electrons' damping isn't calculated, but taken as 0.1 eV. The transitions between bands are smeared by 0.1 eV, and their lifetimes, which would smooth peaks and dips, are left out.", "A reflectance is a flat surface's at normal incidence, and the colour is that of its mirror reflection in daylight. They and ε are means over polarisations. The film is free-standing and has that mean ε, and the sunlight is AM1.5G. The sphere is far smaller than the wavelength, and a value for a range is a mean over photon energy.", "These are the figures of the magnetic order that is given, and can change much with that order. The plasma energy and colour can be far off if the moments are false.", "The lowest plasmon is taken as the first energy at which ε₁ rises through zero with an ε₂ under 2, or under 5 if that zero is sharp. The strongest peak of energy loss can lie far higher. Over 8 eV ε₁ often grazes zero, so the plasmon can be many eV wide, and another zero could have counted. Its energy hasn't been tested against measurement."], "caution": "The crystal's structure or ground state is in some doubt; see the notes after the results.", "values": {"unscreened_plasma_energy_of_free_electrons_eV": 3.57, "least_unscreened_plasma_energy_over_polarisations_eV": 3.19, "polarisation_of_plasmon_and_onset": "across c", "lowest_plasmon_eV": 13.29, "interband_onset_eV": null, "reflectance_percent": {"450 nm": 40, "550 nm": 51, "633 nm": 60, "650 nm": 61}, "permittivity_at_633_nm": {"ε1": -6.8, "ε2": 17}, "interband_ε2": {"0.5 eV": 55, "0.75 eV": 49, "1 eV": 49, "1.25 eV": 35, "1.5 eV": 31, "2 eV": 16, "3 eV": 9.5, "5 eV": 18}, "plasmonic_quality_−ε1/ε2_at_633_nm": 0.39, "colour_CIELAB": {"L*": 77, "a*": 3, "b*": 12, "C*": 13}, "sunlight_absorbed_by_an_opaque_piece_percent": 42, "daylight_through_a_10_nm_film_percent": 32, "width_of_hyperbolic_range_eV": 0.0, "absorption_of_a_small_sphere_in_water_um2_per_um3": {"400 to 700 nm": 19, "700 to 1350 nm": 4.6}, "mean_interband_ε2_from_800_to_2500_nm": 43}, "structure": {"cell": {"a": 3.236, "c": 16.301}, "sites": [["Sc", "1a", 0, 0, 0], ["Sc", "2g", 0, 0, 0.1959], ["Sc", "2g", 0, 0, 0.3906], ["Ir", "2h", 0.5, 0.5, 0.0984], ["Ir", "2h", 0.5, 0.5, 0.2964], ["Al", "1d", 0.5, 0.5, 0.5]], "relaxed_in": "r²SCAN", "starting_structure": "a calculated one from the Alexandria database"}, "ground_state": {"method": "r²SCAN", "program": "dft", "energy_above_hull_meV_per_atom": 37, "magnetic_order": "ferromagnetic", "kind_of_order_is_decided_in_this_method": false}, "notes_on_the_results": {"notes": ["The free electrons' plasma energy is 3.57 eV (3.7 across c and 3.2 along c). The plasmon is given for light polarised across c, where the crystal conducts best. That polarisation's ε₁ first rises through zero at 2.47 eV, but with an ε₂ of 11 that is too damped to count as a plasmon. The lowest zero that is sharp, or has little loss, is the plasmon at 13.29 eV.", "Up to 8 eV, the mean ε₂ of the transitions between bands has a local peak of 19 at 4.6 eV. For light polarised across c, the ε₂ of the transitions between bands is already over 1 at 0.3 eV, the lowest energy that is looked at, so no onset is given. A clear window, in which it stays under 1 just above the plasmon, is looked for only where the plasmon lies under 5 eV.", "At 633 nm, depending on the polarisation, it reflects 57% across c and 65% along c, a contrast of 8 points.", "Between 0.5 and 5 eV, a small sphere of it in water absorbs with its most prominent peak at 2.85 eV, where its cross-section for each volume is 23 μm² per μm³ and ε is 1.1 + 10i for the polarisation that absorbs most. By 5 eV that cross-section has risen further, to 30. The sphere's plasmon needs ε₁ near −3.5 and a small ε₂.", "From 0.43 eV to 1.38 eV, ε₁ is negative for one polarisation and positive for another, and that is the widest of several such stretches. But to count as hyperbolic it has to be larger in size than ε₂ in both, and no such range is 0.05 eV wide. Within that stretch it comes nearest at 1.01 eV, where ε is −17 + 50i across c and 16 + 48i along c.", "The remaining notes are on the crystal's structure and ground state.", "The magnetic order is undecided, since no order with opposed spins was tried. DFT often gives a metal weak moments that the real one lacks, so this one's may not be real."]}, "run_times": {"this_property": ["r²SCAN single point with independent-particle optics (10 atoms, 484 k-points, 242-point k-mesh for the optics, 162 bands, k·p interpolation between the k-points, spin-polarised): 4.0 min on 4 vCPUs (AMD EPYC)."]}}